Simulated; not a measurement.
{"formula": "Rb2YNpTe4", "space_group": "P2/m", "property": "band gap", "method": {"name": "HSE06, without phonons or spin–orbit coupling", "program": "dft", "known_error": "We have no test on such magnets, and in our tests on four magnetic dioxides of actinides HSE06 missed the measured gap by 0.3 eV on average."}, "notes": ["Whether the gap is direct is judged in the zone of the magnetic cell, which is twice as large as the crystal's primitive cell and folds its bands.", "Spin–orbit coupling, which is left out, splits a partly filled f shell, and may change this gap markedly.", "The remaining notes are on the crystal's structure and ground state.", "A partly filled 5f shell has several states in r²SCAN, and a calculation can end in one that is up to 0.1 eV per atom above the lowest, with another gap and another ranking of the magnetic orders.", "The ground state's moments on neptunium are the spins alone, without the orbital moments that spin–orbit coupling brings. The real moments on neptunium, and their order, may be quite different, or they may vanish.", "r²SCAN+rVV10 can choose the wrong magnetic order, or give one to a crystal that really has none."], "caution": "Some of these results are doubtful; see the notes after them.", "structure": {"cell": {"a": 7.876, "b": 4.555, "c": 8.838, "beta": 107.38}, "sites": [["Rb", "1a", 0, 0, 0], ["Rb", "1e", 0.5, 0.5, 0], ["Y", "1f", 0, 0.5, 0.5], ["Np", "1g", 0.5, 0, 0.5], ["Te", "2m", 0.229, 0, 0.7033], ["Te", "2n", 0.2594, 0.5, 0.2948]], "relaxed_in": "r²SCAN+rVV10", "starting_structure": "a calculated one from the Alexandria database"}, "values": {"band_gap_eV": 1.84, "gap_type": "direct", "least_direct_gap_eV": 1.84, "band_gap_with_spin_orbit_eV": null}, "ground_state": {"method": "r²SCAN+rVV10", "program": "dft", "energy_above_hull_meV_per_atom": 3, "band_gap_eV": 1.19, "band_gap_with_spin_orbit_eV": 0.92, "magnetic_order": "antiferromagnetic", "kind_of_order_is_decided_in_this_method": false}, "notes_on_the_results": {"notes": ["HSE06's state is the lower of two that were found with the d or f orbitals filled differently, by 6 meV per atom.", "HSE06 with spin–orbit coupling isn't set up here for magnets. The change that the coupling makes in r²SCAN+rVV10 would leave a gap of 1.57 eV, but what it does to this partly filled shell there needn't hold in HSE06.", "The remaining notes are on the crystal's structure and ground state.", "Its orders lie further apart than couplings of spins could put them, mostly by their fillings of the 5f orbitals, so the order is in doubt."]}, "run_times": {"this_property": ["HSE06 single point with band energies, 2 runs (16 atoms, 16 k-points, bands at 3 k-points, spin-polarised): 7.4 to 19 min each on 32 vCPUs (Intel Xeon).", "PBEsol+U single point, 3 runs (16 atoms, 6 k-points, spin-polarised): 30 s to 4.4 min each on 4 vCPUs (Intel Xeon), summing to 6.8 min.", "PBEsol+U search for the lowest filling of the orbitals (16 atoms, 6 k-points, spin-polarised, light settings): 3.6 min on 4 vCPUs (Intel Xeon).", "Together these used 15 vCPU-hours."]}}